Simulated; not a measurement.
{"formula": "Y2Sc4Se9", "space_group": "P-3c1", "property": "Bader charges", "method": {"name": "r²SCAN+rVV10, with Bader's analysis of the density", "program": "our DFT code", "known_error": "In our tests on over 100 crystals, our DFT code's and VASP's mean charges of an element differed by 0.01 e in the median, and by about 0.3 e at most, in perchlorates, where our DFT code's match a calculation with all the electrons."}, "notes": ["A Bader charge is not an oxidation state: in a salt it's usually smaller, and in an alloy it also counts how the atoms share the space.", "Our own script averages the atoms' charges, and gives any maximum of the density on a bond between two like atoms of a non-metal or metalloid to those atoms.", "The remaining notes are on the crystal's structure and ground state.", "The gap in r²SCAN+rVV10 is typically 20 to 30% too narrow, by our tests."], "values": {"mean_charges_e": {"Y": 1.97, "Sc": 1.82, "Se": -1.25}, "mean_basin_volumes_Å3": {"Y": 15.2, "Sc": 10.9, "Se": 34.2}}, "structure": {"cell": {"a": 6.867, "c": 18.722}, "sites": [["Y", "4c", 0, 0, 0.1512], ["Sc", "4d", "1/3", "2/3", 0.01], ["Sc", "4d", "1/3", "2/3", 0.3215], ["Se", "6f", 0.3225, 0, 0.25], ["Se", "12g", 0.0201, 0.3717, 0.9172]], "relaxed_in": "r²SCAN+rVV10", "starting_structure": "a calculated one from the Alexandria database"}, "ground_state": {"method": "r²SCAN+rVV10", "program": "our DFT code", "energy_above_hull_meV_per_atom": 52, "magnetic_order": "none"}, "run_times": {"this_property": ["Our DFT code, r²SCAN+rVV10 single point with Bader charges (30 atoms, 72 k-points): 43 s on 16 vCPUs (Intel Xeon)."]}}